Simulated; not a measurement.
{"formula": "Nb2C", "space_group": "P-31m", "property": "vacancy", "of": {"defect": "C vacancy", "site": ["C", "1a", 0, 0, 0], "charge": 0}, "method": {"name": "r²SCAN supercell, relaxed in a fixed cell", "program": "dft", "known_error": "In 25 pure metals the vacancy's energy was 0.3 eV from the measured one on average and up to 1.1 eV off; no alloy or metallic compound was checked, and of magnetic compounds only two oxides, whose O vacancies were 0.3 and 0.9 eV too high."}, "notes": ["It is in a supercell of 54 atoms that repeats every 9.4 Å.", "In the compound the chemical potential of C is at most its element's, and wherever it is lower, the vacancy costs less by as much.", "An element's sites are numbered in the order in which the structure lists them."], "caution": "The crystal's structure or ground state is in some doubt; see the notes after the results.", "values": {"formation_energy_with_its_atom_put_in_its_element_eV": 2.71, "the_same_with_no_atom_moved_eV": 2.8, "element_as": "graphite (space group P6_3/mmc)", "change_of_net_moment_muB": 0.0}, "structure": {"cell": {"a": 5.431, "c": 4.949}, "sites": [["Nb", "6k", 0.3376, 0, 0.2491], ["C", "1a", 0, 0, 0], ["C", "2d", "1/3", "2/3", 0.5]], "relaxed_in": "r²SCAN", "starting_structure": "a calculated one from the Materials Cloud three-dimensional crystals database, as copied in the data set Massive Atomic Diversity"}, "ground_state": {"method": "r²SCAN", "program": "dft", "energy_above_hull_meV_per_atom": 21, "magnetic_order": "none"}, "notes_on_the_results": {"notes": ["Of the sites that DFT relaxed, the cheapest is C1.", "Relaxing moves the nearest atoms: 6 Nb by 0.02 Å outwards on average.", "A learned potential (PET-OMat) gave DFT its first guesses, and found no other low minimum by pushing the atoms around this vacancy. Also relaxed: C2, 0.07 eV higher (its largest move is Nb's 0.04 Å).", "The remaining notes are on the crystal's structure and ground state.", "The crystal lies 21 meV per atom above another structure of this formula, one from the Materials Project in space group Pnma."]}, "run_times": {"this_property": ["The learned potential PET-OMat, relaxations of a supercell with a vacancy (53 atoms, 2 defect positions): 27 s on 16 vCPUs (Intel Xeon).", "r²SCAN relaxation in a fixed cell, 3 runs (3×3×3 k-mesh, 5 steps): from 20 s (54 atoms) to 34 s (53 atoms) on 16 vCPUs (AMD EPYC), summing to 86 s.", "r²SCAN single point, 9 runs: from 15 s (53 atoms, 3×3×3 k-mesh) to 75 s (53 atoms, 180 k-points) on 16 vCPUs (AMD EPYC), summing to 6.2 min.", "r²SCAN single point (9 atoms, 162 k-points): 9 s on 4 vCPUs (AMD EPYC).", "Together these used 2.2 vCPU-hours.", "Its runs, timed or not, include those on the perfect crystal, but not any shared ones behind its element's energy."]}}